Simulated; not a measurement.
{"formula": "LiAgNp2O2Te2", "space_group": "P-4m2", "property": "magnetic ordering temperature, exchange couplings and magnons", "method": {"name": "r²SCAN linear response, with a classical Monte Carlo", "program": "The DFT code and UppASD 6.0.2", "known_error": "Our tests had too few crystals with such spins to give its error."}, "notes": ["These values belong to the calculated collinear order, which may well not be the real one, and another order would have others.", "The spins are turned slightly, with all the electrons free to relax, and the energy is mapped on E = −Σ J e·e over pairs of unit vectors, so a positive J favours parallel spins.", "The response is on a k-mesh of 45 points, with 332 empty bands and a smearing of 0.05 eV.", "The Curie–Weiss temperature is much rougher than an ordering temperature, and can have the wrong sign where couplings compete.", "With the same couplings, quantum spins S would have mean-field and Curie–Weiss temperatures (S + 1)/S times as large as these classical ones.", "The remaining notes are on the crystal's structure and ground state.", "A partly filled 5f shell has several states in r²SCAN, and a calculation can end in one that is up to 0.1 eV per atom above the lowest, with another gap and another ranking of the magnetic orders.", "The ground state's moments on neptunium are the spins alone, without the orbital moments that spin–orbit coupling brings. The real moments on neptunium, and their order, may be quite different, or they may vanish.", "r²SCAN puts the filled 5f levels of neptunium too high and the empty ones too low, so the real gap may be much wider than r²SCAN's.", "With spin–orbit coupling a gap in r²SCAN is usually too narrow, so it needn't be nearer the real one than the gap without.", "r²SCAN can choose the wrong magnetic order, or give one to a crystal that really has none."], "caution": "Some of these results are doubtful; see the notes after them.", "values": {"neel_temperature_K": null}, "structure": {"cell": {"a": 4.138, "c": 9.802}, "sites": [["Li", "1a", 0, 0, 0], ["Ag", "1b", 0.5, 0.5, 0], ["Np", "2g", 0, 0.5, 0.3803], ["O", "1c", 0.5, 0.5, 0.5], ["O", "1d", 0, 0, 0.5], ["Te", "2g", 0, 0.5, 0.8046]], "relaxed_in": "r²SCAN", "starting_structure": "a calculated one from the Open Quantum Materials Database"}, "ground_state": {"method": "r²SCAN", "program": "dft", "energy_above_hull_meV_per_atom": 0, "magnetic_order": "antiferromagnetic"}, "notes_on_the_results": {"notes": ["Because of the f moments of Np, none of the figures below is given as a value.", "In this calculation it is an insulator. Its spins are Np 3.96 μB, with what they induce around them. Spin–orbit coupling is left out, and the functional describes the f moments of Np badly, so what follows may be far from the truth.", "The chief couplings in meV, each with the first atom's number of such neighbours and how their spins lie: Np–Np −2.24 (2 at 3.75 Å, opposed), +1.70 (2 at 3.75 Å, half opposed), −4.28 (2 at 4.14 Å, opposed), −0.51 (2 at 4.14 Å, parallel), +0.64 (2 at 5.85 Å, parallel), −0.03 (2 at 5.85 Å, opposed), +0.02 to +0.05 (8 at 6.95 Å, 25% opposed), −0.09 (4 at 9.92 Å, opposed), +0.06 (4 at 9.92 Å, half opposed).", "All of one atom's couplings add up to: Np +14.5 meV. In such a sum each counts as positive where it favours this order. The model fades them out between 7 and 14 Å, and each sum is of the faded ones, though the chief couplings are given whole. Pairs that the crystal's symmetry relates have different couplings in this order, which no Heisenberg model on a rigid lattice would give. The couplings are therefore averaged, and then add up to: Np +0.61 meV. In the model, parallel spins lie 5.0 meV per spin above this order, with the structure held.", "Cooled in UppASD, the model ends in a spiral or canted state, 5.0 meV per spin below this order. That gain is 94.2% of the cooled state's energy. In that state the Np–Np pairs at 4.14 Å that are parallel in this order have a mean cosine of −1.00, and the Np–Np pairs at 5.85 Å that are opposed in this order have a mean cosine of +1.00. That is for the averaged couplings. With those that were calculated, a small turn lowers this order's energy markedly, so a canted state or another order may lie lower.", "In a classical Monte Carlo (UppASD) the cooled state orders at 19 K, against 41 K in mean field. That state isn't the collinear order that was calculated. Couplings from small turns may not hold so far from the calculated order, so they suggest only that turning some spins would lower it. In one direction its order has next to no stiffness, since its layers or chains are hardly coupled or since couplings cancel, and a lone layer or chain of such spins never quite orders. So the Monte Carlo's figure is only an estimate: the temperature at which the order spreads across the finite sample that was simulated, or across one of its layers. Whether and where the real crystal orders would depend on its anisotropy and on quantum fluctuations, which are left out. The Curie–Weiss temperature is −37 K for these classical spins.", "In our tests this response put near neighbours' couplings up to about 4 meV too far in favour of the order that it started from. With couplings as weak as these, that can decide whether the order is stable, and raise its temperature and its magnons' energies and speeds.", "The remaining notes are on the crystal's structure and ground state.", "The ground state's band edges weren't searched for again with spin–orbit coupling, so its gap with that may be too wide."]}, "run_times": {"this_property": ["r²SCAN single point (32 atoms, 24 k-points, spin-polarised, light settings): 93 s on 16 vCPUs (Intel Xeon).", "r²SCAN single point with exchange couplings (32 atoms, 45 k-points, spin-polarised): 21 min on 32 vCPUs (Intel Xeon).", "UppASD, classical Heisenberg Monte Carlo temperature scan with the model's ground state (8 spins and 584 couplings per cell, supercells of some thousands of spins): 91 s on 16 vCPUs (AMD EPYC).", "Together these used 12 vCPU-hours."]}}